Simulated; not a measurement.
{"formula": "Mg2Pd4InSb", "space_group": "R-3m", "property": "electric field gradients and quadrupole couplings", "method": {"name": "r²SCAN", "program": "our DFT code", "known_error": "In our tests on 74 crystals, 83 quadrupole couplings of various elements lay typically 10% from the measured ones, and within 25% four times in five, though small ones can be far off."}, "notes": ["The gradients are for atoms at rest. Vzz is the tensor's principal value of largest size. A coupling is the size of eQVzz/h, for the isotope's tabulated quadrupole moment Q (Stone, IAEA, INDC(NDS)-0833, 2021). A site's number counts its element's sites in the structure's order.", "Spin–orbit coupling is left out, which can move the gradients at and beside In and Sb. In our tests it moved some heavy elements' by next to nothing, and Bi's in Bi₂Se₃ by over half."], "caution": "Some of these results are doubtful; see the notes after them.", "structure": {"cell": {"a": 4.565, "c": 22.333}, "sites": [["Mg", "6c", 0, 0, 0.2517], ["Pd", "6c", 0, 0, 0.1257], ["Pd", "6c", 0, 0, 0.3751], ["In", "3a", 0, 0, 0], ["Sb", "3b", 0, 0, 0.5]], "relaxed_in": "r²SCAN", "starting_structure": "a calculated one from the Alexandria database"}, "values": {"sites": {"Mg": {"Vzz_1e21_V_per_m2": -0.07, "asymmetry": 0.0, "isotope": "25Mg", "quadrupole_coupling_size_MHz": 0.322, "highest_NQR_line_MHz": 0.097}, "Pd1": {"Vzz_1e21_V_per_m2": 0.61, "asymmetry": 0.0, "isotope": "105Pd", "quadrupole_coupling_size_MHz": 9.67, "highest_NQR_line_MHz": 2.9}, "Pd2": {"Vzz_1e21_V_per_m2": -0.44, "asymmetry": 0.0, "isotope": "105Pd", "quadrupole_coupling_size_MHz": 7.02, "highest_NQR_line_MHz": 2.1}, "In": {"Vzz_1e21_V_per_m2": 0.65, "asymmetry": 0.0, "isotope": "115In", "quadrupole_coupling_size_MHz": 12.1, "highest_NQR_line_MHz": 2.02}, "Sb": {"Vzz_1e21_V_per_m2": 0.82, "asymmetry": 0.0, "Vzz_axis": "along c (towards a neighbouring Pd)", "isotope": "121Sb", "quadrupole_coupling_size_MHz": 10.8, "highest_NQR_line_MHz": 3.23}}}, "ground_state": {"method": "r²SCAN", "program": "our DFT code", "energy_above_hull_meV_per_atom": 10, "magnetic_order": "none"}, "notes_on_the_results": {"notes": ["At Sb, a coarser mesh of k-points changes the gradient by 10%.", "By Löwdin's projections, Sb's p orbital along the axis of Vzz holds 1.25 electrons, and the two across it 1.28 each on average. These counts move charge from anions to cations, so they compare only between sites with like neighbours, and to about 0.03 electron. In our tests an imbalance of under 0.2 electron followed the gradient poorly.", "The gradient at Pd1 and Pd2 is what is left of large parts that cancel. In our repeats of gradients over 0.3 × 10²¹ V/m² that passed our other checks, our DFT code's and VASP's sizes differed by over a quarter at 3 of 36 sites of Pd and 12 of 55 of Pt.", "At Mg, Pd1, Pd2 and In, a coarser mesh of k-points may change the gradient by up to a quarter, or by 0.04 × 10²¹ V/m² where it is small."]}, "run_times": {"this_property": ["Our DFT code, r²SCAN single point with electric field gradients (8 atoms, 2,916 k-points): 15 s on 16 vCPUs (AMD EPYC).", "Our DFT code, r²SCAN single point with electric field gradients (8 atoms, 1,372 k-points): 32 s on 4 vCPUs (AMD EPYC).", "Our DFT code, r²SCAN single point (8 atoms, 864 k-points): 32 s on 4 vCPUs (AMD EPYC).", "Together these used 8.3 vCPU-minutes."]}}